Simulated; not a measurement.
{"formula": "Y2Zn2Sn", "space_group": "P4/mbm", "property": "electric field gradients and quadrupole couplings", "method": {"name": "r²SCAN", "program": "dft", "known_error": "In our tests on 74 crystals, 83 quadrupole couplings of various elements lay typically 10% from the measured ones, and within 25% four times in five, though small ones can be far off."}, "notes": ["The gradients are for atoms at rest. Vzz is the tensor's principal value of largest size. A coupling is the size of eQVzz/h, for the isotope's tabulated quadrupole moment Q (Stone, IAEA, INDC(NDS)-0833, 2021).", "Spin–orbit coupling is left out, which can move the gradients at and beside Sn. In our tests it moved some heavy elements' by next to nothing, and Bi's in Bi₂Se₃ by over half."], "caution": "Some of these results are doubtful; see the notes after them.", "structure": {"cell": {"a": 7.106, "c": 4.464}, "sites": [["Y", "4g", 0.1719, 0.6719, 0], ["Zn", "4h", 0.3776, 0.8776, 0.5], ["Sn", "2b", 0, 0, 0.5]], "relaxed_in": "r²SCAN", "starting_structure": "a calculated one from the Alexandria database"}, "values": {"sites": {"Y": {"Vzz_1e21_V_per_m2": -9.24, "asymmetry": 0.21}, "Zn": {"Vzz_1e21_V_per_m2": -6.88, "asymmetry": 0.67, "Vzz_axis": "along c", "isotope": "67Zn", "quadrupole_coupling_size_MHz": 20.3, "highest_NQR_line_MHz": 5.67}, "Sn": {"Vzz_1e21_V_per_m2": -8.22, "asymmetry": 0.0}}}, "ground_state": {"method": "r²SCAN", "program": "dft", "energy_above_hull_meV_per_atom": 44, "magnetic_order": "none"}, "notes_on_the_results": {"notes": ["At Y and Sn, a coarser mesh of k-points may change the gradient by up to a quarter, or by 0.04 × 10²¹ V/m² where it is small."]}, "run_times": {"this_property": ["r²SCAN single point with electric field gradients, 2 runs (10 atoms): 11 s (882 k-points) and 23 s (1,664 k-points) on 16 vCPUs (Intel Xeon)."]}}